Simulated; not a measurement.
{"material": "amorphous Si₄₇N₄₃O₁₀ at 2.877 g/cm³", "nominal_atomic_percent": {"N": 43.0, "O": 10.0, "Si": 47.0}, "how_its_cells_were_made": "Learned potentials (NEPs) cooled 6 melts of about 100 atoms (starting temperature 4000 to 4600 K) at 7.3 to 120 K/ps, at the stated density. Of several coolings of each, the amorphous one of lowest energy was annealed by the learned potential PET-MAD. The amorphous ones were 5 from NEP89 and 1 from the NEP fitted to PBEsol. VASP, in r²SCAN+rVV10 without spin, then relaxed each glass's atoms at 0 K. Springs hindered gas molecules from forming while it was hot. The density is an input. So fast a quench leaves far more dangling bonds than a real film has, and the composition may really crystallise or unmix.", "cell": "Number 3 of 6. One cell's values scatter about the glass's.", "atoms_in_the_cell": {"N": 42, "O": 10, "Si": 46}, "structure": {"method": "A learned potential's quench, last relaxed in r²SCAN+rVV10 by our DFT code.", "cubic_cell_side_angstrom": 10.56, "positions_angstrom": {"N": [[2.27, 10.45, 9.67], [8.04, 5.03, 0.47], [0.15, 1.53, 8.66], [6.85, 1.28, 1.04], [9.25, 3.77, 5.78], [9.15, 2.62, 2.2], [9.54, 5.11, 3.0], [10.32, 9.59, 10.01], [4.19, 4.95, 9.78], [7.77, 0.46, 8.77], [0.95, 9.16, 1.95], [6.41, 9.13, 2.11], [3.17, 8.27, 8.2], [5.35, 2.31, 10.01], [4.79, 0.31, 3.58], [3.64, 0.88, 1.26], [6.83, 4.68, 2.74], [10.42, 10.17, 4.37], [7.65, 0.46, 3.72], [2.45, 6.44, 0.88], [5.01, 2.77, 2.43], [9.03, 10.33, 1.61], [10.13, 6.07, 5.73], [8.7, 8.13, 8.39], [1.92, 7.38, 6.24], [5.43, 6.87, 0.85], [0.83, 1.29, 0.99], [10.35, 6.83, 0.76], [0.64, 7.08, 9.05], [1.83, 4.78, 5.04], [4.08, 4.99, 3.67], [0.96, 7.2, 3.46], [3.57, 8.7, 2.21], [8.96, 5.27, 8.23], [8.32, 2.79, 9.49], [0.93, 4.1, 7.62], [0.19, 4.3, 10.15], [4.75, 7.08, 5.89], [2.54, 2.67, 9.72], [9.09, 8.02, 2.93], [6.61, 6.29, 9.03], [8.05, 7.89, 0.32]], "O": [[6.45, 8.96, 4.82], [4.72, 9.25, 10.35], [4.42, 0.17, 8.19], [0.8, 9.45, 7.6], [3.26, 2.51, 4.32], [8.5, 9.94, 6.35], [6.34, 8.95, 7.36], [1.59, 3.55, 2.54], [7.37, 6.82, 6.46], [3.88, 9.53, 5.92]], "Si": [[8.87, 0.28, 5.03], [5.05, 8.5, 1.23], [7.03, 1.68, 9.91], [8.08, 8.83, 1.73], [7.94, 6.65, 7.98], [2.38, 1.24, 0.17], [5.95, 2.16, 6.01], [4.91, 2.0, 3.95], [2.2, 3.85, 6.5], [2.63, 4.04, 3.74], [1.47, 7.94, 7.86], [8.98, 4.37, 9.75], [7.82, 9.53, 7.82], [1.12, 6.39, 5.11], [3.33, 10.43, 2.69], [0.73, 10.44, 8.89], [2.41, 1.67, 5.74], [6.27, 9.98, 3.6], [3.51, 8.04, 6.5], [9.69, 7.96, 9.89], [5.06, 5.75, 8.49], [4.1, 5.7, 0.74], [0.94, 6.0, 10.4], [4.13, 3.3, 9.24], [9.99, 6.62, 2.4], [2.09, 7.81, 1.97], [0.97, 3.12, 9.09], [5.16, 4.47, 2.38], [1.22, 0.71, 4.0], [10.54, 8.82, 3.36], [4.99, 5.46, 5.17], [8.48, 2.29, 6.14], [8.98, 1.69, 8.32], [4.32, 0.43, 6.58], [6.96, 5.85, 4.12], [8.16, 1.13, 2.16], [0.42, 2.32, 2.36], [3.68, 9.62, 9.14], [0.04, 10.27, 0.97], [4.58, 3.94, 6.96], [9.0, 5.14, 4.71], [7.02, 6.51, 0.15], [5.17, 1.74, 1.09], [6.24, 7.94, 6.03], [8.34, 4.27, 2.04], [10.04, 4.81, 6.96]]}}, "density": {"method": "It's an input.", "g_per_cm3": 2.88}, "pressure": {"method": "The static pressure at that density, in r²SCAN+rVV10 by our DFT code.", "known_error": "It was within 1.5 GPa of VASP's in 19 films. It depends on the quench, and isn't a prediction of a deposited film's stress.", "gpa": -3.3}, "thermal_conductivity": {"method": "Calculated by the harmonic theory of Allen and Feldman, in r²SCAN+rVV10 without spin, by our plane-wave PAW DFT code. That relaxed the cell's atoms again at its volume, to 0.003 eV/Å, and found its force constants by perturbation theory, at 500 eV and the k-point (¼, ¼, ¼). They were interpolated to 4×4×4 wavevectors. The long-ranged forces of the Born charges are left out in this cell, where the filled and empty levels at that k-point, which may be a defect's, lie within 0.5 eV, and the levels there are smeared by 0.05 eV. A mode's diffusivity sums its couplings to the others by the heat flux, and we gave that sum's delta function a Gaussian's standard deviation of 1.7 meV, which is four spacings of the lower half of the modes. The modes have Bose–Einstein statistics, and the structure is frozen at every temperature. Anharmonicity, the long free paths of sound waves, any electrons' heat and a film's interfaces are left out.", "known_error": "It failed its check, and can read far too low. For 17 films of silicon nitride, silicon and carbon at room temperature, it gave a median 0.7 of the measured value, and 0.4 to 1.0 for eight in ten. It told them apart no better than one constant does. Hydrogenated silicon came out at a third of the measured value, and a bulk diamond-like carbon at under a tenth. Three carbon films read 0.8 to 1.5 at room temperature, and 0.4 to 0.9 at 100 K.", "cautions": ["Some of these results are doubtful; see the notes after them."], "at_300_k_w_per_m_k": 1.22, "along_x_y_and_z_at_300_k_w_per_m_k": [1.25, 1.24, 1.16], "by_temperature_w_per_m_k": {"100 K": 0.483, "150 K": 0.762, "200 K": 0.966, "250 K": 1.11, "300 K": 1.22, "400 K": 1.35, "500 K": 1.43, "600 K": 1.47}, "notes_on_the_results": {"cautions": ["In this cell, halving or doubling the Gaussian changes the value at 100 K by 17%."]}}, "run_times": ["r²SCAN+rVV10 relaxation, perturbation theory and Allen–Feldman sums in our DFT code (98 atoms): 466 s on 16 vCPUs (AMD EPYC)."]}